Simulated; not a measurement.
{"formula": "SrVOSe2", "space_group": "C2/m", "property": "electric field gradients and quadrupole couplings", "method": {"name": "r²SCAN", "program": "dft", "known_error": "In our tests on 74 crystals, none a known magnet or with a U, 83 quadrupole couplings lay typically 10% from the measured ones, but small ones can be far off, and in four salts with nearly degenerate d orbitals Fe's Mössbauer splittings were mostly 1.6 to 3 times too large."}, "notes": ["The gradients are for atoms at rest. Vzz is the tensor's principal value of largest size. A coupling is the size of eQVzz/h, for the isotope's tabulated quadrupole moment Q (Stone, IAEA, INDC(NDS)-0833, 2021). A site's number counts its element's sites in the structure's order.", "The gradients are those of the magnetic state, whose order, uneven filling of the orbitals or slight distortion can give a site a gradient or an asymmetry that the structure's symmetry forbids. Where it makes a site's atoms differ, the largest is given. An NQR line leaves out the hyperfine field of that order, which would split it.", "The remaining notes are on the crystal's structure and ground state.", "Without a U, r²SCAN can turn an insulating sulfide or selenide with moments into a metal, as r²SCAN did GaV₄S₈ in our tests, though most such metals had no gap in HSE06 either.", "r²SCAN can give a metal moments that are too large, or that the real one lacks, and can choose the wrong order."], "caution": "Some of these results are doubtful; see the notes after them.", "structure": {"cell": {"a": 11.821, "b": 3.844, "c": 8.598, "beta": 90}, "sites": [["Sr", "4i", 0.2303, 0, 0.6944], ["V", "2a", 0, 0, 0], ["V", "2d", 0, 0.5, 0.5], ["O", "4i", 0.3537, 0, 0.4488], ["Se", "4i", 0.0467, 0, 0.2968], ["Se", "4i", 0.3651, 0, 0.0358]], "relaxed_in": "r²SCAN", "starting_structure": "a calculated one, made by putting other elements into a structure from the Materials Project or the Crystallography Open Database and relaxing it with the learned potential PET-OMat"}, "values": {"sites": {"Sr": {"Vzz_1e21_V_per_m2": 2.01, "asymmetry": 0.39, "isotope": "87Sr", "quadrupole_coupling_size_MHz": 14.8, "highest_NQR_line_MHz": 2.44}, "V1": {"Vzz_1e21_V_per_m2": 7.5, "asymmetry": 0.36, "Vzz_axis": "towards a neighbouring Se", "isotope": "51V", "quadrupole_coupling_size_MHz": 9.43, "highest_NQR_line_MHz": 1.99}, "V2": {"Vzz_1e21_V_per_m2": -14.0, "asymmetry": 0.02, "Vzz_axis": "towards a neighbouring O", "isotope": "51V", "quadrupole_coupling_size_MHz": 17.6, "highest_NQR_line_MHz": 3.76}, "O": {"Vzz_1e21_V_per_m2": -2.03, "asymmetry": 0.12, "isotope": "17O", "quadrupole_coupling_size_MHz": 1.25, "highest_NQR_line_MHz": 0.375}, "Se1": {"Vzz_1e21_V_per_m2": -15.4, "asymmetry": 0.35}, "Se2": {"Vzz_1e21_V_per_m2": 7.93, "asymmetry": 0.78}}}, "ground_state": {"method": "r²SCAN", "program": "dft", "energy_above_hull_meV_per_atom": 98, "magnetic_order": "ferromagnetic", "kind_of_order_is_decided_in_this_method": false}, "notes_on_the_results": {"notes": ["By Löwdin's projections, V1's d orbitals hold 3.63 electrons, and dxy + dx²−y² − (dxz + dyz)/2 − dz² is +0.40, with z along the axis of Vzz; V2's d orbitals hold 3.42 electrons, and dxy + dx²−y² − (dxz + dyz)/2 − dz² is +0.51, with z along the axis of Vzz. These counts move charge from anions to cations, so they compare only between sites with like neighbours, and to about 0.03 electron. A positive imbalance makes Vzz more positive, but uneven p orbitals, which aren't counted, often outweigh it.", "At Sr, O, Se1 and Se2, a coarser mesh of k-points may change the gradient by up to a quarter, or by 0.04 × 10²¹ V/m² where it is small.", "The remaining notes are on the crystal's structure and ground state.", "The magnetic order is undecided, since the lowest states are too close to rank with confidence."]}, "run_times": {"this_property": ["r²SCAN single point with electric field gradients, 2 runs (10 atoms, spin-polarised): 88 s (960 k-points) and 2.5 min (2,058 k-points) on 16 vCPUs (AMD EPYC).", "r²SCAN single point (10 atoms, 432 k-points, spin-polarised): 58 s on 16 vCPUs (AMD EPYC).", "Together these used 80 vCPU-minutes."]}}